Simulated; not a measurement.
{"formula": "EuPt4In", "space_group": "F-43m", "property": "Bader charges", "method": {"name": "r²SCAN, with Bader's analysis of the density", "program": "our DFT code", "known_error": "In our tests on over 100 crystals, our DFT code's and VASP's mean charges of an element differed by 0.01 e in the median, and by about 0.3 e at most, in perchlorates, where our DFT code's match a calculation with all the electrons."}, "notes": ["A Bader charge is not an oxidation state: in a salt it's usually smaller, and in an alloy it also counts how the atoms share the space.", "Our own script averages the atoms' charges, and gives any maximum of the density on a bond between two like atoms of a non-metal or metalloid to those atoms.", "Electrons between the atoms, as in an electride, count as an atom's unless the density has a maximum there.", "The values leave out spin–orbit coupling.", "The remaining notes are on the crystal's structure and ground state.", "r²SCAN puts Eu's filled 4f levels too high, which narrows the gap of a compound of divalent Eu or closes it, and its volume can be 5% too small. It also binds trivalent Eu too weakly, by about 0.6 eV for each Eu atom beyond its usual error, in our test against measurement.", "r²SCAN can choose the wrong magnetic order in a metal."], "caution": "The crystal's structure or ground state is in some doubt; see the notes after the results.", "values": {"mean_charges_e": {"Eu": 1.43, "Pt": -0.54, "In": 0.73}, "mean_basin_volumes_Å3": {"Eu": 16.8, "Pt": 19.1, "In": 18.1}}, "structure": {"cell": {"a": 7.64}, "sites": [["Eu", "4a", 0, 0, 0], ["Pt", "16e", 0.6244, 0.6244, 0.6244], ["In", "4c", 0.25, 0.25, 0.25]], "relaxed_in": "r²SCAN", "starting_structure": "a calculated one from the Materials Project"}, "ground_state": {"method": "r²SCAN", "program": "our DFT code", "energy_above_hull_meV_per_atom": 13, "magnetic_order": "ferromagnetic"}, "notes_on_the_results": {"notes": ["The remaining notes are on the crystal's structure and ground state.", "Spin–orbit coupling takes the ground state's density of states at the Fermi level from 0.58 to 0.85 per eV per atom. So large a change may come from a sharp peak, and is then unreliable."]}, "run_times": {"this_property": ["Our DFT code, r²SCAN single point with Bader charges (6 atoms, 1,024 k-points, spin-polarised): 74 s on 4 vCPUs (AMD EPYC)."]}}